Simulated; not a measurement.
{"formula": "LaScIrO6", "space_group": "P-31c", "property": "refractive index and optical absorption", "method": {"name": "r²SCAN by independent particles, moved to HSE06's gap, without excitons, local fields, phonons or spin–orbit coupling", "program": "dft", "known_error": "We have no test on magnets, and in our tests on 54 other crystals with direct gaps over 1.2 eV, it missed the refractive index measured below the gap by 3% on average."}, "notes": ["Spin–orbit coupling, which is left out, may change the gap and this spectrum.", "The onsets share the error of HSE06's gap. In our one test on a magnet of a 4d or 5d metal HSE06's gap was about 2 eV wider than the measured one, and in 44 magnetic insulators of 3d metals it missed by 0.7 eV on average.", "The remaining notes are on the crystal's structure and ground state.", "With spin–orbit coupling a gap in r²SCAN is usually too narrow, so it needn't be nearer the real one than the gap without.", "The magnetic orders were compared without spin–orbit coupling, which is strong on Ir, and can change which is lowest.", "r²SCAN can choose the wrong magnetic order, or give one to a crystal that really has none."], "caution": "Some of these results are doubtful; see the notes after them.", "values": {"refractive_index_at_long_wavelengths": 2.4, "electronic_permittivity": 5.75, "refractive_index_at_589_nm": 2.89, "refractive_index_at_589_nm_by_polarisation": {"across c": 2.94, "along c": 2.77}, "birefringence_at_long_wavelengths": 0.107, "birefringence_at_589_nm": 0.283, "abbe_number": null, "onset_of_direct_absorption_at_1_per_μm_eV": 2.2, "onset_above_band_gap_eV": 0.19, "onset_of_direct_absorption_at_10_per_μm_eV": 2.3, "direct_absorption_at_589_nm_per_μm": 0.047, "efficiency_of_an_ideal_solar_cell_0.5_μm_thick_by_direct_absorption_percent": 17.1}, "structure": {"cell": {"a": 5.294, "c": 10.319}, "sites": [["La", "2b", 0, 0, 0], ["Sc", "2c", "1/3", "2/3", 0.25], ["Ir", "2d", "2/3", "1/3", 0.25], ["O", "12i", 0.0238, 0.3765, 0.6442]], "relaxed_in": "r²SCAN", "starting_structure": "a calculated one from the Alexandria database"}, "ground_state": {"method": "r²SCAN", "program": "dft", "energy_above_hull_meV_per_atom": 20, "magnetic_order": "antiferromagnetic", "kind_of_order_is_decided_in_this_method": false}, "notes_on_the_results": {"notes": ["Every transition is moved up by 1.17 eV, which makes the least direct gap 2.03 eV, as in HSE06. The band gap in HSE06 is 2.01 eV, and without phonons nothing is absorbed between the two.", "The transition across r²SCAN's least direct gap is forbidden or nearly so: its Kane energy 2|p|²/m is under 0.01 eV. The first transition at that point whose mean Kane energy is 1 eV or more lies 1.96 eV higher.", "The polarisations' onsets lie close together: their spread, from where one reaches 1 per μm to where all do, is 0.02 eV.", "Up to 9 eV, the mean ε₂, smoothed, has peaks of 5.8 at 2.5 eV, 8.1 at 3.8 eV, 1.6 at 5.7 eV and 5.6 at 7.8 eV.", "Light of 589 nm lies above the direct gap, so the index there is the real part of a complex one, which we haven't tested and which can change fast with the wavelength. The mean index rises by 0.2288 from 656 to 486 nm, for an Abbe number of 8.3, which doesn't count, since the crystal absorbs at or near those wavelengths.", "Sunlight (AM1.5G) offers 14.5 mA/cm² above the band gap of 2.01 eV, of which a film 500 nm thick on a mirror, with no reflection at its front, absorbs 10.9. With only the radiative loss of a perfect absorber with that gap, a film's efficiency would be 17.1%. That is as uncertain as the absorption near the edge.", "The shift exceeds the gap that it corrects, so the strength of the absorption near the edge is uncertain. Where that absorption is strong, the index is uncertain too, even at long wavelengths. In a magnet one shift for all transitions is crude, and those within an ion's own shell, which colour many such crystals, are missing. Its magnetic order, with its orbitals, has less symmetry than the given structure, and so adds to any difference between polarisations. Domains, or warmth, would average that part out. If p, d or f levels of Ir form a band edge, spin–orbit coupling mixes them, which can brighten a weak or forbidden transition, though not one that parity forbids. r²SCAN misplaces the f levels of La, so the transitions from or to them are unreliable.", "The order of its spins splits polarisations that the given structure makes alike, so the spread of the onsets is unsure, and the birefringence may owe something to that order.", "The remaining notes are on the crystal's structure and ground state.", "The magnetic order is undecided, since the states that were compared may fill their orbitals differently.", "The ground state's band edges weren't searched for again with spin–orbit coupling, so its gap with that may be too wide.", "Without a U, the gap in r²SCAN of a compound with moments on an open d shell can be several times too narrow."]}, "run_times": {"this_property": ["HSE06 single point with band energies (36 atoms, 16 k-points, bands at 8 k-points, spin-polarised): 1.9 min on 16 vCPUs (AMD EPYC).", "r²SCAN single point with independent-particle optics, 2 runs (36 atoms, 90 k-points, spin-polarised): 57 s (1 k-point for the optics, 134 empty bands) and 48 min (195 empty bands) on 16 vCPUs (AMD EPYC).", "Together these used 14 vCPU-hours."]}}